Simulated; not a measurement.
{"formula": "C6H15ClN2S", "space_group": "P-1", "property": "effective masses", "method": {"name": "r²SCAN+rVV10 without spin–orbit coupling or phonons, as the bare bands' conductivity masses, averaged over each edge's carriers at 300 K", "program": "The DFT code and BoltzTraP2 26.3.1"}, "notes": ["A carrier's mass is the harmonic mean over directions.", "The distance to the next band is the least at one k-point, among the states within 0.1 eV of the edge.", "A density-of-states mass gives the effective density of states at 300 K, and can lie under the conductivity mass where a band isn't parabolic.", "Values are capped at 50 mₑ. A heavier mass is only rough, and the interpolation's noise can make it far too light.", "Coordinates of k are in the reciprocal axes of the conventional cell.", "The remaining notes are on the crystal's structure and ground state.", "In a crystal of molecules, the gap in r²SCAN+rVV10 was typically 35 to 45% narrower than by G₀W₀ in our tests."], "caution": "Some of these results are doubtful; see the notes after them.", "structure": {"cell": {"a": 5.93, "b": 7.454, "c": 10.591, "alpha": 80.59, "beta": 79.86, "gamma": 88.17}, "sites": [["C", "2i", 0.0992, 0.0983, 0.3098], ["C", "2i", 0.1109, 0.264, 0.6155], ["C", "2i", 0.2073, 0.6136, 0.2434], ["C", "2i", 0.2271, 0.9291, 0.2763], ["C", "2i", 0.2431, 0.7534, 0.7624], ["C", "2i", 0.3468, 0.6874, 0.8805], ["H", "2i", 0.0147, 0.9264, 0.5965], ["H", "2i", 0.0169, 0.184, 0.8109], ["H", "2i", 0.0334, 0.1672, 0.1172], ["H", "2i", 0.0293, 0.2978, 0.53], ["H", "2i", 0.0957, 0.5182, 0.2166], ["H", "2i", 0.2081, 0.3794, 0.6282], ["H", "2i", 0.2273, 0.1966, 0.3183], ["H", "2i", 0.2245, 0.1473, 0.6069], ["H", "2i", 0.2726, 0.5543, 0.3311], ["H", "2i", 0.2884, 0.7702, 0.956], ["H", "2i", 0.2961, 0.5454, 0.9167], ["H", "2i", 0.3279, 0.8785, 0.3517], ["H", "2i", 0.3513, 0.6523, 0.1653], ["H", "2i", 0.3419, 0.9554, 0.1826], ["H", "2i", 0.5329, 0.691, 0.8581], ["N", "2i", 0.0382, 0.8292, 0.7869], ["N", "2i", 0.0711, 0.7789, 0.2683], ["S", "2i", 0.3752, 0.7268, 0.6123], ["Cl", "2i", 0.241, 0.1824, 0.9306]], "relaxed_in": "r²SCAN+rVV10", "starting_structure": "a measured one from the Crystallography Open Database"}, "values": {"electron_mass_mₑ": 8.9, "electron_masses_by_direction_mₑ": {"at 10° from the normal to the bc plane": 5.0, "at 13° from the normal to the ac plane": 12, "at 10° from c": 18}, "electron_density_of_states_mass_mₑ": 6.8, "effective_density_of_conduction_states_at_300_K_per_cm3": 4.4e+20, "conduction_bottom_at": "Γ", "distance_to_the_next_conduction_band_eV": 0.04, "hole_mass_mₑ": 34, "hole_masses_by_direction_mₑ": {"at 20° from a": 18, "at 19° from the normal to the ab plane": 41, "at 3° from b": "over 50"}, "hole_density_of_states_mass_mₑ": 23, "effective_density_of_valence_states_at_300_K_per_cm3": 2.7e+21, "valence_top_at": "near k = (0.29, 0.33, 0.05)", "distance_to_the_next_valence_band_eV": 0.0}, "ground_state": {"method": "r²SCAN+rVV10", "program": "dft", "energy_above_hull_meV_per_atom": 117, "magnetic_order": "none"}, "notes_on_the_results": {"notes": ["Holes, whose edge lies at a point near k = (0.29, 0.33, 0.05): 17.5 mₑ at 20° from a, 41.1 at 19° from the normal to the ab plane and 130 at 3° from b, with a harmonic mean of 33.6. Their density-of-states mass, with all bands and valleys, is 22.8 mₑ. At the edge's own wavevector, the next band lies 0.10 eV lower. Among the states within 0.1 eV of the edge, that vertical distance falls to zero.", "HSE06 puts the valence top at Γ, so the holes' masses may differ from these.", "The remaining notes are on the crystal's structure and ground state.", "Its volume ends 7% smaller than in the measured structure from which it began. The calculation leaves out thermal and zero-point expansion."], "on_the_method": {"known_error": "We have no test on crystals of molecules or on bands as narrow as its electrons' and holes', whose masses depend strongly on the functional, and whose real carriers often hop as small polarons."}}, "run_times": {"this_property": ["r²SCAN+rVV10 single point with band energies, 6 runs (50 atoms, 24 k-points): from 8 s (bands at 14 k-points) to 34 s (bands at 296 k-points) on 16 vCPUs (AMD EPYC), summing to 1.9 min.", "BoltzTraP2, band interpolation and Boltzmann transport (50 atoms, 6 bands, 338 irreducible k-points): 5 s on 4 vCPUs (AMD EPYC).", "Together these used 31 vCPU-minutes."]}}